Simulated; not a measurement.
{"formula": "TaRhAu", "space_group": "Imm2", "property": "Mössbauer parameters", "of": {"nucleus": "197Au"}, "method": {"name": "r²SCAN", "program": "dft", "known_error": "Those of linear gold(I) were 11 to 38% too small, and those of square-planar gold(III) up to 1.9 mm/s off, most of all where the measured one is near zero."}, "notes": ["Spin–orbit coupling is left out, which can move the gradients at and beside Ta and Au. In our tests it moved some heavy elements' by next to nothing, and Bi's in Bi₂Se₃ by over half.", "The line was fitted to shifts from −1.47 to +2.45 mm/s, so one outside that range may be further off."], "values": {"sites": {"Au": {"isomer_shift_mm_per_s": null, "quadrupole_splitting_mm_per_s": -1.63, "Vzz_1e21_V_per_m2": -14.8, "asymmetry": 0.47, "Vzz_axis": "along c (along its bonds to Rh and Ta)"}}}, "structure": {"cell": {"a": 3.147, "b": 3.586, "c": 8.61}, "sites": [["Ta", "2a", 0, 0, 0], ["Rh", "2a", 0, 0, 0.354], ["Au", "2a", 0, 0, 0.676]], "relaxed_in": "r²SCAN", "starting_structure": "a calculated one from the Alexandria database"}, "ground_state": {"method": "r²SCAN", "program": "dft", "energy_above_hull_meV_per_atom": 0, "magnetic_order": "none"}, "notes_on_the_results": {"notes": ["The parameters are for atoms at rest. Velocities are for the γ ray of 77.3 keV. The splitting has the sign of eQVzz, for the ground level's tabulated quadrupole moment Q of +547 mb (Stone, IAEA, INDC(NDS)-0833, 2021).", "At Au the isomer shift comes out as +4.06 mm/s.", "By Löwdin's projections in the DFT code, Au's d orbitals hold 9.51 electrons, and dxy + dx²−y² − (dxz + dyz)/2 − dz² is +0.06, with z along the axis of Vzz. These counts move charge from anions to cations, so they compare only between sites with like neighbours, and to about 0.03 electron. A positive imbalance makes Vzz more positive, but uneven p orbitals, which aren't counted, often outweigh it.", "The isomer shift is against a source in Pt, from the density at the nucleus by a straight line that is fitted to the measured shifts of 12 sites. It misses those by nearly a fifth of their range, so the shift isn't given as a value."]}, "run_times": {"this_property": ["r²SCAN single point with electric field gradients (3 atoms, 23,328 k-points): 1.7 min on 16 vCPUs (Intel Xeon).", "r²SCAN single point with electric field gradients on a coarser k-mesh as a check (3 atoms, 9,000 k-points): 56 s on 4 vCPUs (Intel Xeon).", "r²SCAN single point (3 atoms, 4,608 k-points): 46 s on 4 vCPUs (AMD EPYC).", "Together these used 33 vCPU-minutes."]}}